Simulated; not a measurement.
{"property": "XPS core-level shifts at a defect", "host": "zinc-blende GaAs", "formula": "GaAs", "space_group": "F-43m", "defect": "Si on a site of Ga next to Zn on a site of Ga", "symbol": "Si_Ga–Zn_Ga(0)", "charge": 0, "series": ["Core-level shifts of Zn in zinc-blende GaAs", "Core-level shifts of Si in zinc-blende GaAs", "Core-level shifts of the host's atoms around a guest on a site of Ga next to Zn on a site of Ga in zinc-blende GaAs"], "method": "Every value is calculated by DFT, and not measured, in the plane-wave PAW program VASP 6.6.1. The cell has 216 sites, on a lattice from r²SCAN in our DFT code, with one mean-value k-point, a cutoff of 410 eV, a finer grid for the density than usual and the PAW files As_GW, Ga_GW, Si_GW and Zn. The start is the lowest state of this charge in an earlier search of many sites, shapes and spins, in r²SCAN and HSE06. Its relaxation is in the meta-GGA r²SCAN, as a closed shell. That state's bonds, charges and core levels are used to choose at most three atoms, within 5.5 Å of the defect. On that structure, r²SCAN, the screened hybrid HSE06 and the GGA PBEsol give each one's binding energy as the difference of two total energies (ΔSCF), without and with a whole core hole. Its electron leaves the cell, the valence electrons relax, and the atoms and the other core electrons are held. The hole has no spin, and there is no spin–orbit coupling. Such an energy holds a constant of the PAW file, so only its shift is given, from a reference in the same supercell. Our own code aligns each cell with the perfect one by its far atoms' core levels, and takes out the potential of a charged defect's images, as Kumagai and Oba's point charges (Phys. Rev. B 89, 195205) in the crystal's calculated static permittivity. Bader charges are from critic2, with the smooth valence density summed in the whole density's basins, so they can differ from all-electron ones. The warm-ups start from neutral atoms' density, which in a charged cell draws a harmless warning from VASP's mixer (BRMIX).", "definitions": "A positive shift is to a higher binding energy. It's that between two peaks of one sample, with one Fermi level, in the limit of few defects. A defect that moves the Fermi level also moves all the peaks together, which isn't counted. A charged defect's own potential is counted, with no screening by free carriers or by a nearby defect of the other sign. The initial-state part is from the Kohn–Sham core level in the ground state, and the screening part is the rest, which is negative where the electrons screen the hole better than at the reference. The final state is the one that an SCF with a closed shell reached, and there are no satellites, widths or intensities. Few atoms lie beside a dilute defect, so a shift doesn't show that its peak could be seen. A small v is a vacancy.", "lab_check": "This method missed its lab check, whose mark was a mean miss of 25%. On 36 shifts of a host's atom with one or two known bonds changed, r²SCAN's mean miss was 0.63 eV, or 56% of the measured shifts' mean size (59% in HSE06 and 52% in PBEsol). Of the 34 that were measured at 0.3 eV or more, it gave 33 the right sign and 1 almost no shift, but it gave the smaller shift of Si–H in silicon the wrong sign. All are lines of O, C, Si, Ge or As, so no metal's line was checked, and none was measured at a lone defect in a bulk crystal. They are of the same bond at a surface, at an interface or in a film, where its strain, screening and charge differ. Our shift was too large in 13 of the 14 where our defect was charged (mostly O–H), and too small in 15 of the 22 where it was neutral. On 6 shifts between two forms of a guest, mostly in heavily doped or implanted samples, r²SCAN's mean miss was 2.55 eV (89%), with every sign right. Most of that miss is from two shifts in SiO₂ between forms of opposite charge, which it made about 2.5 times too large.", "known_error": "In our tests in r²SCAN, a cell about twice as large moved 35 shifts at 16 charged defects by a mean 0.02 eV (1.5% of their mean size) and at most 0.08, and 12 shifts at 6 neutral ones by a mean 0.04 eV (6%) and at most 0.15, at a deep defect in silicon. A cutoff of 600 eV with harder PAW files for the light elements moved 20 shifts by a mean 0.01 eV (0.7%). Like atoms' core levels in the perfect cells differ by up to 0.04 eV, and mostly by under 0.01, so a shift of under 0.1 eV means little. Searching 61 defects again, with three times the random moves, found a lower state at 7 of their 183 stable charges (4%).", "notes": ["With one k-point, atoms that should be alike beside a deep defect in silicon can differ in their places and shifts, and the most shifted of them is the one given. This host's narrow gap probably gives it the same error.", "In our tests on a few gas molecules, the frozen core of this PAW file for Si made Si 2p shifts about 10% larger than all-electron ΔSCF's in PySCF with bonds to F or Cl, and about 20% with bonds to O.", "This PAW file for As freezes the shallow 3d shell that holds the hole, which can put its shifts off, above all beside O or F. "], "lines": [{"line": "Zn 2p", "atom": "Zn1", "which": "the defect's own Zn", "neighbours_in_r²SCAN": "4 As at 2.43 to 2.48 Å", "Bader_charge_in_r²SCAN_e": 0.56, "against": "the line of Zn_Ga(-1) in the same crystal", "shift_eV": {"r²SCAN": 0.29, "HSE06": 0.3, "PBEsol": 0.27}, "agreement_between_methods": "The three methods agree on the sign. They span 0.03 eV, or 10% of their mean size.", "parts_in_r²SCAN_eV": {"initial_state": 0.29, "screening": 0.0}, "alignment_and_images_included_in_r²SCAN_eV": 0.17, "reference_sites_in_r²SCAN": [{"neighbours": "4 As at 2.44 Å", "Bader_charge_e": 0.55}]}, {"line": "Si 2p", "atom": "Si2", "which": "the defect's own Si", "neighbours_in_r²SCAN": "4 As at 2.37 to 2.40 Å", "Bader_charge_in_r²SCAN_e": 1.17, "against": "the line of Si_Ga(+1) in the same crystal", "note": "With the hole in the reference the far atoms feel only part of the charge that they do of a hole in the perfect crystal (73% in PBEsol). So some charge may have fallen towards that hole, or another final state may lie close by, and this shift is less sure.", "shift_eV": {"r²SCAN": -0.28, "HSE06": -0.28, "PBEsol": -0.26}, "agreement_between_methods": "The three methods agree on the sign. They span 0.02 eV, or 7% of their mean size.", "parts_in_r²SCAN_eV": {"initial_state": -0.28, "screening": 0.0}, "alignment_and_images_included_in_r²SCAN_eV": -0.19, "reference_sites_in_r²SCAN": [{"neighbours": "4 As at 2.39 Å"}]}, {"line": "As 3d", "atom": "As3", "which": "the As whose bonds the defect changes most, or one of several such, which is on or near a site of its own, 2.4 Å from the nearest part of the defect", "neighbours_in_r²SCAN": "1 Si at 2.37 Å, 2 Ga at 2.47 Å and 1 Zn at 2.48 Å", "Bader_charge_in_r²SCAN_e": -0.76, "against": "the line of As in the perfect crystal", "shift_eV": {"r²SCAN": 0.1, "HSE06": 0.09, "PBEsol": 0.09}, "agreement_between_methods": "The three methods agree that it's within 0.1 eV of zero. They span 0.01 eV.", "parts_in_r²SCAN_eV": {"initial_state": 0.06, "screening": 0.04}, "alignment_and_images_included_in_r²SCAN_eV": -0.02, "reference_sites_in_r²SCAN": [{"neighbours": "4 Ga at 2.45 Å", "Bader_charge_e": -0.67}]}], "structure_in_r²SCAN": {"shape": "One Zn lies on a 4-fold site of Ga, with 4 As at 2.43 to 2.48 Å. One Si lies on a 4-fold site of Ga, with 4 As at 2.37 to 2.40 Å. Those two atoms are 4.00 Å apart.", "largest_force_eV_per_Å": 0.02, "triplet_above_the_closed_shell_at_this_structure_and_k_point_eV": 1.51, "nearest_and_most_shifted_atoms": {"columns": "atom, x, y and z (Å from the defect's middle), Bader charge (e), and initial-state shift (eV; As 3d, Ga 2p, Si 2p and Zn 2p) from its own site in the perfect crystal, or for one of the defect's own atoms from its reference. The initial-state shifts of Ga are rough here, with the d shell frozen, which has moved them by up to 0.6 eV, or more than their size", "rows": ["Zn1 1.416 -1.415 0.025 +0.56 +0.29", "Si2 -1.415 1.416 -0.025 +1.17 -0.28", "As3 -0.033 0.033 -1.366 -0.76 +0.06", "As4 -2.811 2.811 -1.381 -0.76 +0.38", "As5 -0.035 2.790 1.379 -0.75 +0.36", "As6 -2.790 0.035 1.379 -0.75 +0.36", "As7 0.008 -2.834 1.406 -0.67 -0.34", "As8 2.835 -0.008 1.406 -0.67 -0.34", "As9 2.809 -2.809 -1.411 -0.67 -0.35", "Ga10 1.446 1.374 2.822 +0.66 +0.01", "Ga11 -1.374 -1.446 2.822 +0.66 +0.01", "Ga12 -1.439 -1.387 -2.818 +0.67 +0.03", "Ga13 1.388 1.439 -2.818 +0.67 +0.03", "Ga14 4.229 -4.229 -0.028 +0.67 -0.11", "Ga15 1.393 -4.245 2.828 +0.67 -0.13", "Ga16 4.245 -1.393 2.828 +0.67 -0.13", "Ga17 -1.443 4.245 2.824 +0.66 +0.14", "Ga18 -4.245 1.444 2.824 +0.66 +0.14"]}, "references": {"Si_Ga(+1)": "One Si lies on a 4-fold site of Ga, with 4 As at 2.39 Å.", "Zn_Ga(-1)": "One Zn lies on a 4-fold site of Ga, with 4 As at 2.44 Å."}, "primitive_cell_Å": ["2.8340 -2.8341 0.0000", "-2.8340 0.0000 -2.8340", "2.8340 2.8341 0.0000"], "supercell_matrix": [[3, 6, 3], [3, 0, 3], [3, 0, -3]], "nearest_image_Å": 17}, "run_times": ["r²SCAN relaxation in VASP, with core levels and a triplet's single point, 3 runs (216 atoms): 802 to 1,553 s each on 16 vCPUs (AMD EPYC).", "r²SCAN relaxation of the perfect cell in VASP, with core levels (216 atoms): 655 s on 16 vCPUs (AMD EPYC).", "r²SCAN single point in VASP, and its Bader charges in critic2, 4 runs (216 atoms): 904 to 1,143 s each on 16 vCPUs (AMD EPYC).", "r²SCAN single points without a core hole and with each, in VASP, from a semilocal warm-up, 4 runs (216 atoms): 717 to 5,485 s each on 16 vCPUs (AMD EPYC, Intel Xeon).", "HSE06 single point without a core hole, in VASP, from a semilocal warm-up, 4 runs (216 atoms): 1,531 to 2,607 s each on 16 vCPUs (AMD EPYC, Intel Xeon).", "HSE06 single point with a core hole, in VASP, from a semilocal warm-up, 6 runs (216 atoms): 2,091 to 2,628 s each on 16 vCPUs (AMD EPYC, Intel Xeon).", "PBEsol single points without a core hole and with each, in VASP, from a semilocal warm-up, 4 runs (216 atoms): 403 to 1,509 s each on 16 vCPUs (AMD EPYC, Intel Xeon).", "PBEsol single point without a core hole, in VASP, from a semilocal warm-up (216 atoms): 140 s on 16 vCPUs (Intel Xeon)."]}